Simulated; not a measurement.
{"formula": "BaO", "space_group": "P6_3/mmc", "property": "point defect", "of": {"defect": "C on O's site"}, "method": {"name": "r²SCAN supercell at one k-point, searched from several starting structures in PBEsol, relaxed in VASP, given its energies by single points in our DFT code, corrected for its size, and set against HSE06's band edges", "program": "VASP 6.6.1 for the supercells' structures, with our DFT code for their energies, our DFT code for the band edges and the permittivity, our DFT code for the search for higher spins, and pydefect 0.10.1 for the correction", "known_error": "Twenty-four acceptors' levels were 0.26 eV from measured ones on average, and mostly too deep; formation energies were 0.5 eV off for Schottky and Frenkel pairs, nearly all in halides, and a like calculation of neutral oxygen vacancies was 0.8 eV off. All those tests but the oxygen vacancies' had VASP's energies for the supercells, and not our DFT code's. For those energies the cells weren't relaxed again in our DFT code, which would usually change the energies only slightly. A capture's relaxation and emission peak are more sensitive to that."}, "notes": ["Charges from +4 to −2 were calculated, in a supercell of 48 atoms whose images lie 10.1 Å apart. There, at one mean-value k-point, away from Γ, VASP relaxed 25 defect structures with PBEsol, and then, with r²SCAN, the best at each charge that the defect held. A relaxation stops, often at its first step in the second functional, once it is predicted to gain under 4 meV more in the first or 8 meV in the second, and that gain is counted. One that runs out of steps may have up to 50 meV left. The size correction (after Kumagai and Oba) uses a static permittivity of 16 to 38 by axis.", "The remaining notes are on the crystal's structure and ground state.", "A real form can lie above another if it is made at high pressure or temperature. DFT can also misrank two forms, as r²SCAN puts rutile above anatase, and hcp Co above bcc.", "The gap in r²SCAN is typically 20 to 30% too narrow, by our tests."], "caution": "Some of these results are doubtful; see the notes after them.", "values": {"host_band_gap_eV": 3.81, "stable_charges": null, "transition_levels": [{"charges": "+4/+3", "above_valence_band_eV": null, "below_conduction_band_eV": null}, {"charges": "+3/+2", "above_valence_band_eV": null, "below_conduction_band_eV": null}, {"charges": "+2/0", "above_valence_band_eV": null, "below_conduction_band_eV": null}, {"charges": "0/-1", "above_valence_band_eV": 2.83, "below_conduction_band_eV": 0.98}, {"charges": "-1/-2", "above_valence_band_eV": 3.53, "below_conduction_band_eV": 0.27}], "formation_energy_with_fermi_level_at_valence_band_top_eV": {"+4": null, "+3": -2.76, "+2": null, "+1": null, "0": 3.16, "-1": 5.99, "-2": 9.52}, "formation_energy_with_fermi_level_in_mid_gap_eV": null, "growth_for_these_energies": {"favours_the_defect": "most", "chemical_potentials_from_elements_at_0_K_eV": {"C": -0.17, "O": -5.4}, "in_equilibrium_with": ["solid Ba₂C₃ from our own calculations", "solid Ba₂O from our own calculations"]}, "unpaired_electrons": {"+4": 0, "+3": 1, "+2": 2, "0": 2, "-1": 1, "-2": 0}}, "structure": {"cell": {"a": 3.787, "c": 6.616}, "sites": [["Ba", "2c", "1/3", "2/3", 0.25], ["O", "2a", 0, 0, 0]], "relaxed_in": "r²SCAN", "starting_structure": "a calculated one from the Materials Project"}, "ground_state": {"method": "r²SCAN", "program": "our DFT code", "energy_above_hull_meV_per_atom": 15, "magnetic_order": "none"}, "notes_on_the_results": {"notes": ["Aligned by the mean electrostatic potential, HSE06's valence-band top lies 0.70 eV below r²SCAN's, and its conduction-band bottom 0.34 eV above r²SCAN's, whose gap is 2.77 eV with the supercell's settings. Unless it is said below, a deep level stays put while those edges move, so its depth changes by that edge's shift.", "The formation energies and levels are from single points in our DFT code with r²SCAN, at the same k-point, on the structures that VASP relaxed: the perfect cell's and the defect's at charges of +4, +3, +2, +1, 0, −1 and −2. The elements' energies are our DFT code's too, as the chemical potentials are. The structures, the spins, the orbitals that decide which states count and the relaxation that follows a capture are VASP's. So are r²SCAN's own gap and band edges above, and the energy by which the perfect crystal traps a carrier, which therefore compares only roughly with the energies here.", "At a charge of −2, it has 6 Ba at 2.76 Å and 2 O at 3.43 Å, where O had 6 Ba at 2.74 Å and 2 O at 3.31 Å. At a charge of −1, with one unpaired electron and 66% of the atoms' spin on one C, it has 6 Ba at 2.70 to 2.83 Å and 2 O at 3.40 Å, where O had 6 Ba at 2.74 Å and 2 O at 3.31 Å. At a charge of 0, with two unpaired electrons and 71% of the atoms' spin on one C, it has 6 Ba at 2.81 to 2.89 Å and 2 O at 3.28 Å, where O had 6 Ba at 2.74 Å and 2 O at 3.31 Å. At a charge of +2, with two unpaired electrons and 58% of the atoms' spin on one C, it has 1 O at 1.35 Å and 3 Ba at 2.82 Å, where O had 6 Ba at 2.74 Å and 2 O at 3.31 Å, and lies 0.5 Å off the site, and one O atom has moved 1.5 Å towards the defect's site. At a charge of +3, with one unpaired electron and 61% of the atoms' spin on one C, it has 2 O at 1.25 to 3.48 Å and 1 Ba at 2.90 Å, where O had 6 Ba at 2.74 Å and 2 O at 3.31 Å, and lies 0.3 Å off the site, and one O atom has moved 1.7 Å towards the defect's site.", "Where a closed shell's last filled and first empty orbitals lay close in energy and were at least partly localised, our DFT code relaxed it in r²SCAN both without spin and as a triplet. For the charge of +4, where they lay 0.38 eV apart, the triplet puts a hole into the valence band, and so isn't counted as a state of the defect; its total energy is 0.31 eV higher than the closed shell's. For the charge of +2, where they lay 0.03 eV apart, the triplet was then relaxed in VASP too, and there it lies 1.01 eV lower than the closed shell, and so takes its place. No state with opposed spins and no net moment was sought.", "That near the conduction-band bottom, and at so high a charge, (−1/−2) may not lie in the gap at all, given the error of the correction for the cell's size.", "This method gives each carrier all of its band edge's move from r²SCAN to HSE06, or none of it, though a carrier may really take a part. Carriers that several atoms near the defect share are given none, which may leave the calculated state too low at a charge of +4 and +3. So the energy at a charge of +4 turns on that, and isn't settled. That leaves the list of stable charges and the level (+4/+3) unsettled.", "These numbers aren't settled, and are only for information. With the Fermi level at the valence-band top, the formation energy came out at −2.94 eV at a charge of +4. Counted from the valence-band top, the runs put the level (+4/+3) at 0.18 eV.", "O₂ is taken as no richer than at 1000 K and 1 bar, and all else is at 0 K. With the Fermi level near enough to the valence-band top its energy is below zero, so it would form until it had pushed the Fermi level back.", "The size correction reaches 1.8 eV, so the energy at a charge of +4 is less sure. The level (−1/−2) lies inside r²SCAN's own conduction band, and would leave the gap if it moved with that edge to HSE06's. By this method, the last hole at a charge of +4 is bound hardly more deeply, if at all, than one that traps itself in the perfect crystal, which gains 0.19 eV with its self-interaction avoided. So it may belong or pass to the host, and that charge may not be stable. Its structure at a charge of +4 isn't described here, and may differ by bonds that are broken or made. No charge more positive than +4 was calculated, though it may reach one, so a level may be missing, and the formation energy too high. Each charge's spin was chosen in PBEsol, unless a triplet was run as above, and at a k-point that splits degenerate levels, so a higher one may be the true one. Only the nearest neighbours are listed, so longer bonds may be left out. HSE06 often makes so wide a gap too narrow, by a few tenths of an eV or, in the widest, by over 2 eV, so levels may lie further from one edge or both than is given, and one just inside the true gap may be missed. The edges' error also passes into the formation energies of charged states, and of those with a shallow or localised carrier.", "With two or more holes, this defect may have a lower structure than the search found, since the atoms around it can then bond or move in more ways than were tried. So the values that this is likeliest to change aren't given, and the others are for the structures that were found.", "The remaining notes are on the crystal's structure and ground state.", "The crystal lies 15 meV per atom above another structure of this formula, a measured one (COD 9008599) in space group Fm-3m."]}, "run_times": {"this_property": ["Our DFT code, r²SCAN single point, 9 runs: from 4 s (4 atoms, 144 k-points) to 1.8 min (48 atoms, 1 k-point, spin-polarised) on 4 vCPUs (Intel Xeon), summing to 7.7 min.", "Our DFT code, HSE06 single point with band energies (4 atoms, 144 k-points, bands at 1 k-point): 7 s on 16 vCPUs (AMD EPYC).", "Our DFT code, r²SCAN single point with band energies (4 atoms, 320 k-points, bands at 4 k-points): 7 s on 4 vCPUs (Intel Xeon Platinum 8259CL).", "Our DFT code, r²SCAN DFPT Γ-point phonons, permittivity and Born charges with their ground state (4 atoms, 196 k-points, 196-point k-mesh for the density and further k-points of its own for the field's response): 15 s on 4 vCPUs (Intel Xeon 6975P-C).", "pydefect, finite-size charge corrections, 31 runs: 2 to 3 s each on 4 vCPUs, summing to 66 s.", "Our DFT code, r²SCAN relaxation of a supercell's atoms, to compare its spins, 4 runs (48 atoms, 1 k-point): from 45 s to 4.7 min (both of those: 4 steps) on 4 vCPUs (Intel Xeon), summing to 11 min.", "Its runs, timed or not, include those on the perfect crystal, and any on an element, but not those behind its hull of competing phases."]}}